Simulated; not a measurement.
{"property": "capture of carriers at a defect's level", "host": "wurtzite AlN", "formula": "AlN", "space_group": "P6_3mc", "defect": "Ge on a site of Al next to a vacancy of N", "symbol": "Ge_Al–v_N", "level": "(+1/0)", "series": ["Capture at the levels of Ge_Al–v_N in wurtzite AlN", "Capture at the (+1/0) level of Ge_Al in wurtzite AlN, alone and with a neighbouring defect", "Capture at the (+1/0) level of v_N in wurtzite AlN, alone and with a neighbouring defect"], "method": "Every value is calculated by DFT, and not measured, in our plane-wave PAW DFT code. Each is under its method's name: the screened hybrid HSE06; DD-r²SCAN, which is r²SCAN with a share of 1/ε∞ = 0.236 of unscreened exact exchange; the middle-range hybrid HISS; or plain r²SCAN, whose gap is too narrow. The cell has 160 sites, on r²SCAN's lattice, with one mean-value k-point and smooth cutoffs centred on 480 eV (HSE06 and HISS) and 510 eV (DD-r²SCAN and r²SCAN). Each charge's start came from a search of many sites, shapes and spins in r²SCAN and HSE06, on an earlier build. HSE06 relaxed those starts. To find two states that a downhill path joins, one charge's structure is then given the other charge and relaxed. Each method relaxed both states at those spins, and followed each along the line through the minima, with closed shells kept unpolarised. Lower electronic states were searched for at both minima's structures, and not at the other points. The points take a looser SCF tolerance than the default, which moved a test's energy by under 0.2 meV. Where the carrier leaves its orbital on the defect, the difference of the two curves is extended as a straight line. Levels have Kumagai and Oba's correction (Phys. Rev. B 89, 195205), and count from that method's own band edges. The ions beyond the cell are added, as a second vibration that a point charge displaces, to the relaxation energies, Huang–Rhys factors, light, barriers and cross-sections. Cross-sections follow Alkauskas, Yan and Van de Walle (Phys. Rev. B 90, 075202), on each method's anharmonic curves. All take HSE06's electron–phonon coupling with the bands within 26 meV of the edge, uncorrected for the cell's charge, and a point charge's Sommerfeld factor at HSE06's harmonic mean mass. That analysis is by our own code. There is no spin–orbit coupling, dispersion term, vibrational entropy or narrowing of the gap by vibrations.", "lab_check": {"result": "This kind missed most of the marks that were set before it was compared with measurements. Only its levels passed. The figures are HSE06's, mostly for Si, Ge and GaN, and no gate oxide or silicon nitride was checked.", "levels": "Passed in HSE06 and DD-r²SCAN, and missed in the other two. 55 of 57 were found, and missed by 0.13 eV on average (10% of the gap), and by up to 0.67. DD-r²SCAN's missed by 0.13, HISS's by 0.18 and r²SCAN's by 0.28. Differences within a host missed by 0.14 eV, which is 90% of their mean size, though those over 0.2 eV had the right sign in 93% of pairs. The only three in oxides (Ga₂O₃ and ZnO) were all about 0.4 eV too shallow (34 to 71% of their depth). HSE06's gaps of GaN and AlN are 8% too narrow, and the other hybrids' 5 to 16% too wide. Oxides' gaps may be further off.", "relaxation_energies": "Missed. 20 were too large by 0.17 eV on average (53% of the measured mean), as an offset and not a factor, and the other hybrids' were larger still. In GaN about 0.07 eV of that comes from how the measured ones are defined. Changes within a host were good to 28%, and those over 0.1 eV had the right sign in 96% of pairs. Ten phonon energies were 37% too low, largely as they leave out the ions beyond the cell.", "light": "Missed. All 16 energies were too low, by 0.45 eV on average (17%; DD-r²SCAN's missed by 12% and HISS's by 11%) and by up to 1.3 in ZnO, though changes over 0.2 eV within a host all had the right sign. Ten widths in GaN were within 11% on average, but their order was unreliable.", "cross_sections": "Missed badly. 30 of 44 got a value. The 16 that release under three times their relaxation energy were off by a median factor of 10, and by up to 10⁵. The other 14 were off by a median factor of about 6,000, and by up to 10¹⁰ or more, nearly all too low, as were all 7 at attractive centres.", "barriers": "Missed. The cross-sections' own had a value for only 11, which missed by 0.02 eV on average, or as much as their size. Of the 16 classical barriers on the curves, 8 were under 0.1 eV, and the rest were 0.12 to 2.3 eV. So a high barrier or a small cross-section here doesn't show that the real capture is slow."}, "known_error": "A random sample, of 69 levels of 25 defects, was repeated in HSE06 in a cell about twice as large, at one k-point. In gaps over 2 eV the levels moved by 0.3% of the gap on average, the relaxation energies by 1.5% of their mean and the barriers by 5% of theirs. In narrower gaps those were 1.3%, 7% and 27%, the last mostly in a few cases. Cross-sections typically moved under twofold, but at worst by over 10⁵ (in Ge). By the later, fuller set of those repeats, about one in nine distances between the minima, and one in seven Huang–Rhys factors, moved by 10% or more. Searching 26 crossings in all coordinates changed their barriers by about 20% of their mean, and lowered 5 by over 0.1 eV. In a small cell, VASP's HSE06 repeated 172 sums of the two relaxation energies to 0.3% of their mean in the wider gaps, and to 0.5% in the narrower. In one more it ended in another electronic state, and was 55% higher. A barrier that rests on an extended curve is rough. Searching 61 defects again, with three times the random moves, found a lower state at 7 of their 183 stable charges (4%).", "definitions": "Q is the mass-weighted distance along the straight line from the higher charge's minimum (x = 0) to the lower's (x = 1). A charge's relaxation energy is its energy at the other's structure above its own minimum. Its phonon energy is from the cell's curvature along Q about that minimum, and its Huang–Rhys factor counts the phonons in its relaxation. A barrier on the curves is the least classical energy at which the two states meet, with the carrier at its band's edge. Tunnelling or a crossing off the line can make a real activation energy far lower, and a repulsive centre's field adds to it. Marcus's is (released − λ)²/4λ, for the mean relaxation energy λ, where the two are within twofold. A capture is inverted if it releases more than the final charge's relaxation energy. Light's energies are vertical ones, between the level and that band's edge. They're given where they lie in the gap and both charges keep the carrier on the defect, and don't show that it glows. A width is at half height, for a Gaussian. It takes one vibration along the line for all those in the cell, and so is narrower than they would give wherever soft and stiff ones both take part. A cross-section is for direct capture by many phonons alone, into one final structure, and is the coefficient over √(3kT/m), with the density-of-states mass. It leaves out capture through excited or hydrogen-like states, other vibrations, Auger capture and light, so a real one can be far larger. The carrier is taken to be in its band, though many oxides trap holes by themselves. A host's atom between the sites, with an empty site beside it, has sometimes just swung aside by about 1 Å, with its bonds whole. A small v is a vacancy.", "notes_with_values_in_HSE06_unless_they_name_another_method": ["Some of these results are doubtful; see the notes after them."], "band_gap_eV": {"HSE06": 5.59, "DD-r²SCAN": 6.65, "HISS": 6.62, "r²SCAN": 4.91}, "level_above_valence_band_eV": {"HSE06": 3.39, "DD-r²SCAN": 4.04, "HISS": 3.98, "r²SCAN": 2.89}, "distance_between_the_minima_u½Å": {"HSE06": 1.68, "DD-r²SCAN": 1.71, "HISS": 1.72, "r²SCAN": 1.68}, "longest_move_of_an_atom_Å": {"HSE06": 0.14, "DD-r²SCAN": 0.15, "HISS": 0.15, "r²SCAN": 0.14}, "part_of_each_relaxation_energy_from_ions_beyond_the_cell_eV": 0.2, "states": [{"charge": 1, "net_spin_μB": 1, "structure_in_HSE06": "One Ge lies on a 4-fold site of Al, with 3 N at 1.93 Å. A 4-fold site of N is empty, 1.83 Å from the Ge.", "relaxation_energy_eV": {"HSE06": 0.79, "DD-r²SCAN": 0.84, "HISS": 0.86, "r²SCAN": 0.78}, "phonon_energy_meV": {"HSE06": 41, "DD-r²SCAN": 42, "HISS": 42, "r²SCAN": 41}, "Huang_Rhys_factor": {"HSE06": 16.0, "DD-r²SCAN": 17.0, "HISS": 17.0, "r²SCAN": 16.0}}, {"charge": 0, "net_spin_μB": 0, "structure_in_HSE06": "One Ge lies on a 4-fold site of Al, with 3 N at 1.97 Å. A 4-fold site of N is empty, 1.85 Å from the Ge.", "relaxation_energy_eV": {"HSE06": 0.82, "DD-r²SCAN": 0.86, "HISS": 0.89, "r²SCAN": 0.81}, "phonon_energy_meV": {"HSE06": 45, "DD-r²SCAN": 45, "HISS": 46, "r²SCAN": 44}, "Huang_Rhys_factor": {"HSE06": 16.0, "DD-r²SCAN": 16.0, "HISS": 17.0, "r²SCAN": 15.0}}], "electron_capture": {"reaction": "Ge_Al–v_N(+1) + e⁻ → Ge_Al–v_N(0)", "centre": "attractive", "energy_released_eV": {"HSE06": 2.21, "DD-r²SCAN": 2.61, "HISS": 2.64, "r²SCAN": 2.01}, "Marcus's_barrier_eV": {"HSE06": 0.61, "DD-r²SCAN": 0.91, "HISS": 0.9, "r²SCAN": 0.47}, "emitted_light_eV": {"HSE06": 1.39, "DD-r²SCAN": 1.75, "HISS": 1.76, "r²SCAN": 1.21}, "its_width_at_0_K_eV": {"HSE06": 0.51, "DD-r²SCAN": 0.53, "HISS": 0.53, "r²SCAN": 0.51}, "absorbed_light_that_frees_the_carrier_eV": {"HSE06": 3.0, "DD-r²SCAN": 3.44, "HISS": 3.5, "r²SCAN": 2.8}, "doubts_on_the_cross_section": "An attractive centre often captures much faster through its hydrogen-like states.", "direct_multiphonon_cross_section_at_300_K_cm²": {"HSE06": 3.3e-19, "DD-r²SCAN": 2.8e-21, "HISS": 3.3e-21, "r²SCAN": 3.4e-18}, "its_range_among_the_hybrids_in_decades": 2.1, "in_HSE06": {"coupling_eV_per_u½Å": 0.022, "coupling_taken_at": "Ge_Al–v_N(0)", "Sommerfeld_factor_at_300_K": 11.0, "coefficient_at_300_K_cm³_per_s": 7.1e-12, "cross_section_cm²": {"150 K": 1.9e-19, "450 K": 9.6e-19}, "its_activation_energy_near_300_K_eV": 0.05}}, "hole_capture": {"reaction": "Ge_Al–v_N(0) + h⁺ → Ge_Al–v_N(+1)", "centre": "neutral", "energy_released_eV": {"HSE06": 3.39, "DD-r²SCAN": 4.04, "HISS": 3.98, "r²SCAN": 2.89}, "barrier_on_the_curves_eV": {"HSE06": "over 2.5", "DD-r²SCAN": "over 2.5", "HISS": "over 2.5"}, "Marcus's_barrier_eV": {"HSE06": 2.07, "DD-r²SCAN": "over 2.5", "HISS": "over 2.5", "r²SCAN": 1.38}, "emitted_light_eV": {"HSE06": 2.59, "DD-r²SCAN": 3.2, "HISS": 3.12, "r²SCAN": 2.11}, "its_width_at_0_K_eV": {"HSE06": 0.51, "DD-r²SCAN": 0.52, "HISS": 0.53, "r²SCAN": 0.51}, "absorbed_light_that_frees_the_carrier_eV": {"HSE06": 4.2, "DD-r²SCAN": 4.9, "HISS": 4.86, "r²SCAN": 3.7}, "doubts_on_the_cross_section": "In HSE06 the capture releases over three times its relaxation energy, where one vibration gives far too little, and other routes usually take over.", "direct_multiphonon_cross_section_at_300_K_cm²": {"HSE06": "under 1e-24", "DD-r²SCAN": "under 1e-24", "HISS": "under 1e-24", "r²SCAN": "under 1e-24"}, "in_HSE06": {"coupling_eV_per_u½Å": 0.0042, "coupling_taken_at": "Ge_Al–v_N(+1)", "Sommerfeld_factor_at_300_K": 1.0}}, "agreement_between_methods": {"the_level_lies": {"in the gap's upper half": "HSE06, DD-r²SCAN, HISS and r²SCAN"}, "the_lower_barrier_on_the_curves_is": {"the electron's": "HSE06, DD-r²SCAN, HISS and r²SCAN"}, "the_electron's_capture_is": {"inverted": "HSE06, DD-r²SCAN, HISS and r²SCAN"}, "the_hole's_capture_is": {"inverted": "HSE06, DD-r²SCAN, HISS and r²SCAN"}, "range_of_λ_among_the_hybrids_as_percent_of_its_mean": 8}, "atoms_in_HSE06": {"orbital_that_takes_the_carrier": "By Löwdin's projections at x = 0.5 and one k-point, which can make like atoms differ, it has 28% on Ge1 (mostly s), 12% on Al2 (mostly p), 11% on Al3 (mostly p), 11% on Al1 (mostly p) and 5% on N3 (mostly p), and 2% on the half of the atoms that is furthest from the defect.", "bonds_and_near_distances_that_change_most_Å_from_+1_to_0": ["Al2–Al3 3.125 → 2.896", "Al3–Al1 3.124 → 2.895", "Al2–Al1 3.098 → 2.878", "Al3–N6 1.875 → 1.931", "N2–Ge1 1.926 → 1.974", "Al2–N4 1.891 → 1.936", "Al1–N5 1.890 → 1.933", "Al1–N7 1.880 → 1.922", "N1–Ge1 1.926 → 1.967"], "shortest_distances_between_a_vacancy's_neighbours_Å": ["Al–Al 3.10 → 2.88 (3.11 in the perfect crystal)", "Al–Al 3.12 → 2.90 (3.07 in the perfect crystal)", "Al–Al 3.13 → 2.90 (3.07 in the perfect crystal)", "Al–Ge 3.09 → 3.01 (3.11 in the perfect crystal)", "Al–Ge 3.11 → 3.08 (3.11 in the perfect crystal)", "Al–Ge 3.14 → 3.15 (3.07 in the perfect crystal)"], "columns": "atom | place at x = 0, in Å from the defect's middle | move to x = 1, in Å | moments at x = 0 and 1, in μB", "nearest_atoms": ["Ge1 | -0.75 0.44 0.30 | 0.01 0.02 0.06 | 0.21 0.00", "Al1 | 2.35 0.43 0.27 | -0.07 -0.09 -0.06 | 0.12 0.00", "Al2 | 0.80 -2.26 0.27 | 0.06 0.09 -0.07 | 0.13 0.00", "N1 | -0.84 2.27 -0.29 | -0.03 0.04 0.01 | 0.04 0.00", "N2 | -2.37 -0.42 -0.29 | -0.02 0.01 0.01 | 0.04 0.00", "N3 | -0.84 0.48 2.23 | -0.05 0.03 0.09 | 0.05 0.00", "Al3 | 0.79 -0.46 -2.29 | 0.07 -0.05 0.12 | 0.10 0.00", "N4 | 0.75 -2.21 2.16 | 0.00 0.02 -0.03 | 0.00 0.00", "N5 | 2.28 0.45 2.16 | -0.02 -0.01 -0.02 | 0.00 0.00", "N6 | -0.78 0.45 -2.76 | 0.04 -0.02 0.03 | 0.00 0.00", "N7 | 2.27 2.22 -0.31 | -0.02 -0.03 -0.01 | 0.00 0.00"]}, "curves_in_HSE06": {"columns": "x | Q in u½Å | the cell's energy in eV above its own minimum, of Ge_Al–v_N(+1) | of Ge_Al–v_N(0). Brackets mark a point that the curve leaves out, as one charge's electrons are changing their state there or before it, and a dash one that wasn't obtained.", "points": ["-2.32 | -3.89 | 2.580 | (5.134)", "-1.65 | -2.77 | 1.376 | 3.614", "-1.05 | -1.76 | 0.585 | 2.337", "-0.49 | -0.83 | 0.134 | 1.314", "0.00 | 0.00 | 0.000 | 0.616", "0.25 | 0.42 | 0.036 | 0.354", "0.50 | 0.84 | 0.145 | 0.160", "0.75 | 1.26 | 0.329 | 0.041", "1.00 | 1.68 | 0.592 | 0.000", "1.46 | 2.46 | 1.295 | 0.149", "1.93 | 3.23 | 2.284 | 0.614", "2.38 | 3.99 | 3.566 | 1.415", "2.84 | 4.77 | 5.206 | 2.619"]}, "host_crystal": {"primitive_cell_Å": ["3.1071 0.0000 0.0000", "-1.5536 2.6908 0.0000", "0.0000 0.0000 4.9789"], "supercell_matrix": [[-4, 0, 0], [1, -2, 2], [2, 5, 0]], "nearest_image_Å": 12.4, "means_over_directions_in_r²SCAN": {"optical_permittivity": 4.24, "static_permittivity": 8.23, "mean_longitudinal_optical_phonon_meV": 113}, "masses_of_one_band_and_valley_in_HSE06": {"electron": {"density_of_states": 0.3, "harmonic_mean": 0.3}, "hole": {"density_of_states": 1.6, "harmonic_mean": 0.64}}}, "notes_on_the_results": {"notes_with_values_in_HSE06_unless_they_name_another_method": ["When the lowest Ge_Al–v_N(0) was given a hole, it relaxed to a state 0.08 eV above the lowest Ge_Al–v_N(+1)."]}, "run_times": ["HSE06 relaxation and search for lower electronic states in our DFT code, 4 runs (159 atoms): 16 to 18 s each on one H100.", "HSE06 in our DFT code: both charges' relaxations, the points of both curves, and the searches for lower electronic states (159 atoms): 113 s on one H100.", "HSE06 relaxation of the perfect supercell, and band edges in the primitive cell, in our DFT code (160 atoms): 16 s on one H200.", "HSE06 electron–phonon couplings with the band edges in our DFT code (159 atoms): 73 s on one H100.", "DD-r²SCAN in our DFT code: both charges' relaxations, the points of both curves, and the searches for lower electronic states (159 atoms): 153 s on one H100.", "DD-r²SCAN relaxation of the perfect supercell, and band edges in the primitive cell, in our DFT code (160 atoms): 17 s on one H200.", "HISS in our DFT code: both charges' relaxations, the points of both curves, and the searches for lower electronic states (159 atoms): 181 s on one H100.", "HISS relaxation of the perfect supercell, and band edges in the primitive cell, in our DFT code (160 atoms): 34 s on one H200.", "r²SCAN in our DFT code: both charges' relaxations, the points of both curves, and the searches for lower electronic states (159 atoms): 734 s on 32 vCPUs (AMD EPYC 9755).", "r²SCAN relaxation of the perfect supercell, and band edges in the primitive cell, in our DFT code (160 atoms): 12 s on one H200."]}